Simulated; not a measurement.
{"formula": "CdZnTeSe", "space_group": "Cc", "property": "electronic permittivity and Born charges", "method": {"name": "HSE06 perturbation theory, with the ions held, on the structure from r²SCAN+rVV10", "program": "dft", "known_error": "In our tests of HSE06 on 19 crystals without moments, the electronic permittivity was typically 2% from the measured one, and at worst 35% too low."}, "notes": ["Those differ slightly, which adds to the error of any difference between the runs, and can by itself fail a check.", "The indices and the reflectance, at normal incidence, hold well below the gap and above the vibrations, and the polarisability is by Clausius and Mossotti's relation. A single permittivity is a mean over directions, and the single index and the reflectance follow from the mean electronic permittivity. The principal indices are listed lowest first, and the birefringence is their spread.", "Tensors have x along a and y in the plane of a and b, and a Born tensor is that of the atom at its site's listed position, with a row for each direction of the field.", "The structure's stability wasn't tested in HSE06.", "The values leave out spin–orbit coupling.", "The remaining notes are on the crystal's structure and ground state.", "The gap in r²SCAN+rVV10 is typically 20 to 30% too narrow, by our tests.", "With spin–orbit coupling a gap in r²SCAN+rVV10 is usually too narrow, so it needn't be nearer the real one than the gap without."], "caution": "Some of these results are doubtful; see the notes after them.", "structure": {"cell": {"a": 8.637, "b": 8.634, "c": 7.363, "beta": 125.16}, "sites": [["Cd", "4a", 0, 0.1352, 0], ["Zn", "4a", 0.023, 0.3875, 0.4997], ["Te", "4a", 0.1517, 0.1377, 0.7501], ["Se", "4a", 0.1255, 0.3885, 0.2497]], "relaxed_in": "r²SCAN+rVV10", "starting_structure": "a calculated one from the Open Quantum Materials Database"}, "values": {"electronic_permittivity": 6.72, "refractive_index": 2.59, "principal_refractive_indices": [2.575, 2.596, 2.606], "birefringence": 0.031, "reflectance_below_the_gap": 0.196, "electronic_polarisability_Å3_per_formula_unit": 17.6, "electronic_permittivity_tensor": [[6.74, 0, 0.07], [0, 6.74, 0], [0.07, 0, 6.68]], "born_charges_e": [{"site": "Cd", "mean": 2.21, "tensor": [[2.26, 0.04, 0.03], [-0.05, 2.26, 0.02], [0, 0, 2.11]]}, {"site": "Zn", "mean": 2.09, "tensor": [[2.06, 0.04, -0.02], [-0.04, 2.07, 0.02], [0.02, -0.01, 2.15]]}, {"site": "Te", "mean": -1.95, "tensor": [[-2.0, 0.06, -0.1], [-0.04, -1.99, 0.11], [-0.08, 0.06, -1.87]]}, {"site": "Se", "mean": -2.35, "tensor": [[-2.33, 0.06, 0.1], [-0.09, -2.33, 0.1], [0.05, 0.08, -2.39]]}]}, "ground_state": {"method": "r²SCAN+rVV10", "program": "dft", "energy_above_hull_meV_per_atom": 35, "magnetic_order": "none"}, "notes_on_the_results": {"notes": ["The field's first k-mesh was too coarse, so HSE06's response is from a finer one.", "Where the gap without exact exchange is narrow or closed, as it is here, HSE06's electronic permittivity can be far off."]}, "run_times": {"this_property": ["HSE06 single point (8 atoms, 36 k-points): 19 s on 16 vCPUs (AMD EPYC).", "HSE06 DFPT permittivity and Born charges with their ground state (8 atoms, 36 k-points): 19 min on 16 vCPUs (AMD EPYC).", "r²SCAN DFPT permittivity and Born charges with their ground state (8 atoms, 36 k-points): 51 s on 16 vCPUs (AMD EPYC).", "r²SCAN DFPT permittivity and Born charges with their ground state (8 atoms, 5×5×5 k-mesh, 384-point k-mesh for the density and further k-points of its own for the field's response): 1.8 min on 16 vCPUs (AMD EPYC).", "HSE06 DFPT permittivity and Born charges with their ground state (8 atoms, 128 k-points, further k-points of its own for the field's response): 7.5 min on 32 vCPUs (AMD EPYC).", "Together these used 9.8 vCPU-hours."]}}